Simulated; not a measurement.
{"material": "CdI₂-type ZnCl₂ on HfS₂, parallel", "series": ["One layer on HfS₂, parallel, on a common lattice: the upper layer changes", "CdI₂-type ZnCl₂ on one layer, parallel, on a common lattice: the lower layer changes"], "method": "Plane-wave PAW DFT in VASP, with static nuclei and a dipole correction, for a free-standing stack. It's relaxed in r²SCAN+rVV10 at 480 eV and 12×12 k-points, and again in each of rev-vdW-DF2, optB86b-vdW and LDA, on that method's own lattice. The layers are strained to one lattice, at which their tensions cancel, so there is no moiré. HSE06-D3(BJ) gives single points on the r²SCAN+rVV10 structures, at 350 eV and 9×9 k-points. Levels are generalised Kohn–Sham ones, on the mesh and the lines of symmetry, or for HSE06 on its mesh and at the main method's edges and valleys. Spin–orbit coupling is left out unless it's named, and starts with spin were tried in r²SCAN+rVV10. Each layer's type of structure is assumed, and it may never have been made in that form. The whole upper layer is shifted along the cell's long diagonal, and at each shift only its mean place in the plane is held. Each stacking keeps its symmetry, which in the hollows is threefold. Barriers and stresses are read from a Fourier series through those energies and slopes. Real bilayers switch by moving their walls, so the barrier gives no coercive field. The FFT grids are set by hand, so that compared runs share them, and VASP warns wherever one is under its accurate size.", "definitions": "In the eclipsed stacking the facing anions lie over each other, and the hollow ones are a third and two thirds of the cell's long diagonal from it. A stacking's letters are its planes' sites from the bottom, with capitals for the anions and a space between layers. Two layers are parallel if the sites run the same way from the first plane of each to its second. The binding energy is against the layers alone on the same lattice, per area of one interface, and a spacing is between the facing planes of atoms. The potential's step is the electrostatic potential in the vacuum above less that below, and so is positive where the dipole points up. An electron's vacuum level is that much higher below than above. The polarisation is the dipole per area, which is ε₀ times the step. The moved electrons are those that cross the middle of a gap as the layers are put together.", "known_errors": ["Against measurements, r²SCAN+rVV10's mean absolute error, as a share of their mean, is 16% for the steps of BN's and four dichalcogenides' parallel stacks of 2 to 6 layers (chiefly Wang et al., arXiv:2108.07659, and Cao et al., arXiv:2407.20303; 14 values, mostly too low; 18% in changes between like cases, with 13 of 16 the right way; mark met); 2.8% for a BN bilayer's steps up to 1.7 GPa (arXiv:2609.30491; 5 values, mostly too high; 13% in changes between like cases, with 10 of 10 the right way; mark met); 6% for the splittings at K between the layers of WSe₂ (2 values; 36% in changes between like cases, with 1 of 1 the right way; mark met); 7% for bilayers' shear modes (10 values, mostly too low; 29% in changes between like cases, with 4 of 4 the right way; mark met); 6% for their breathing modes (7 values, mostly too low; 48% in changes between like cases, with 5 of 5 the right way; mark met); 51% for a shear wall's width in WS₂ (Weston et al., arXiv:1911.12664, who don't define it; 1 value, too high; mark missed); 0.3% for hexagonal layers' lattice constants, against their bulk crystals' (11 values, mostly too high; 2.2% in changes between like cases, with 53 of 53 the right way; mark met); 1.6% for the distances between layers' middles, against their bulk crystals' (13 values, mostly too high; 3.4% in changes between like cases, with 67 of 67 the right way; mark met). The marks are our own, and were set beforehand.", "Barriers and binding energies weren't checked against measurements. In an early sample of these bilayers, the bridge's energy differs from the RPA's by 6% (40 cases, and 30% at worst) in r²SCAN+rVV10, and by 77% (40 cases, mostly above, and 124% at worst) in HSE06-D3(BJ). Neither the RPA nor HSE06-D3(BJ) has its own spacings, on which that energy depends steeply.", "The LDA has no long-range dispersion. Its binding energies in an early sample of bilayers differ from r²SCAN+rVV10's by 34% (144 cases, mostly below, and 50% at worst).", "In an early sample, Quantum ESPRESSO differs from VASP by 7% (47 cases, mostly below, and at worst −9.9 against +1.9 mV) in the step, and 11% (56 cases, mostly below, and 18% at worst) in the bridge's energy. Each such percentage is the sum of the differences' sizes over the sum of the values'. A later case can differ by more than the sample's worst.", "A Janus layer's own step differs between the codes through Quantum ESPRESSO's potentials, which were made for PBE. In one MoSSe layer its step is 11% under VASP's with PseudoDojo's and 5% over with SG15's, while harder potentials move VASP's by under 2%.", "Band edges and gaps weren't checked against measurements. These methods' gaps, HSE06's included, are usually under a free layer's quasiparticle gap."], "layers_from_the_bottom": [{"layer": "HfS₂", "structure": "octahedral (T)", "r²SCAN+rVV10": {"own_lattice_constant_A": 3.627, "strain_percent": -1.05, "size_of_its_own_step_V": 0.0}}, {"layer": "CdI₂-type ZnCl₂", "structure": "octahedral (T)", "r²SCAN+rVV10": {"own_lattice_constant_A": 3.526, "strain_percent": 1.77, "size_of_its_own_step_V": 0.0}}], "symmetry": "The two hollow stackings aren't related by symmetry, so they can differ in energy, and their dipoles needn't be opposite.", "lattice_constant_A": {"r²SCAN+rVV10": 3.589, "rev-vdW-DF2": 3.591, "optB86b-vdW": 3.585, "LDA": 3.525}, "binding_energy_in_the_lower_hollow_meV_per_A2": {"r²SCAN+rVV10": 14.45, "LDA": 8.98}, "stackings": {"first hollow": {"sites": "AbC AbC", "spacing_A": {"r²SCAN+rVV10": 3.064, "rev-vdW-DF2": 3.014, "optB86b-vdW": 3.02, "LDA": 2.892}, "potential's_step_mV": {"r²SCAN+rVV10": 75.2, "rev-vdW-DF2": 77.3, "optB86b-vdW": 77.8, "LDA": 115.5, "HSE06-D3(BJ)": 57.1}, "upward_force_left_on_the_upper_layer_eV_per_A_per_cell": {"HSE06-D3(BJ)": -0.051}, "electrons_moved_up_1e12_per_cm2": {"r²SCAN+rVV10": [-1.92]}, "shear_mode_of_rigid_layers_per_cm": {"r²SCAN+rVV10": 17.2, "rev-vdW-DF2": 17.5, "optB86b-vdW": 17.5, "LDA": 18.4}, "breathing_mode_of_rigid_layers_per_cm": {"r²SCAN+rVV10": 34.3, "rev-vdW-DF2": 34.8, "optB86b-vdW": 34.9, "LDA": 35.6}, "gap_eV": {"r²SCAN+rVV10": 1.472, "rev-vdW-DF2": 1.087, "rev-vdW-DF2 with spin–orbit coupling": 1.01, "optB86b-vdW": 1.077, "LDA": 0.802, "HSE06": 1.942}, "valence_and_conduction_edges_against_the_vacuum_above_eV": {"r²SCAN+rVV10": [-6.567, -5.094], "rev-vdW-DF2": [-6.388, -5.301], "rev-vdW-DF2 with spin–orbit coupling": [-6.315, -5.305], "optB86b-vdW": [-6.343, -5.266], "LDA": [-6.193, -5.391], "HSE06": [-6.874, -4.933]}, "their_places": {"r²SCAN+rVV10": ["Γ, with 100% and 0% on the layers from the bottom", "M, with 100% and 0% on the layers from the bottom"], "rev-vdW-DF2 with spin–orbit coupling": ["Γ, with 100% and 0% on the layers from the bottom", "M, with 100% and 0% on the layers from the bottom"], "HSE06": ["Γ, with 100% and 0% on the layers from the bottom", "M, with 100% and 0% on the layers from the bottom"]}}, "second hollow": {"sites": "AbC BcA", "energy_over_the_first_hollow_meV_per_cell": {"r²SCAN+rVV10": 7.11, "rev-vdW-DF2": 10.0, "optB86b-vdW": 9.64, "LDA": 12.64, "HSE06-D3(BJ)": 10.73}, "spacing_A": {"r²SCAN+rVV10": 3.132, "rev-vdW-DF2": 3.104, "optB86b-vdW": 3.103, "LDA": 2.994}, "potential's_step_mV": {"r²SCAN+rVV10": 45.7, "rev-vdW-DF2": 47.8, "optB86b-vdW": 48.2, "LDA": 60.5, "HSE06-D3(BJ)": 34.1}, "upward_force_left_on_the_upper_layer_eV_per_A_per_cell": {"HSE06-D3(BJ)": -0.05}, "electrons_moved_up_1e12_per_cm2": {"r²SCAN+rVV10": [-1.25]}, "shear_mode_of_rigid_layers_per_cm": {"r²SCAN+rVV10": 14.3, "rev-vdW-DF2": 13.5, "optB86b-vdW": 13.7, "LDA": 13.1}, "breathing_mode_of_rigid_layers_per_cm": {"r²SCAN+rVV10": 33.8, "rev-vdW-DF2": 33.8, "optB86b-vdW": 34.1, "LDA": 34.1}, "gap_eV": {"r²SCAN+rVV10": 1.47, "rev-vdW-DF2": 1.084, "rev-vdW-DF2 with spin–orbit coupling": 1.007, "optB86b-vdW": 1.074, "LDA": 0.798, "HSE06": 1.94}, "valence_and_conduction_edges_against_the_vacuum_above_eV": {"r²SCAN+rVV10": [-6.588, -5.118], "rev-vdW-DF2": [-6.407, -5.323], "rev-vdW-DF2 with spin–orbit coupling": [-6.334, -5.327], "optB86b-vdW": [-6.362, -5.289], "LDA": [-6.234, -5.435], "HSE06": [-6.89, -4.95]}, "their_places": {"r²SCAN+rVV10": ["Γ, with 100% and 0% on the layers from the bottom", "M, with 100% and 0% on the layers from the bottom"], "rev-vdW-DF2 with spin–orbit coupling": ["Γ, with 100% and 0% on the layers from the bottom", "M, with 100% and 0% on the layers from the bottom"], "HSE06": ["Γ, with 100% and 0% on the layers from the bottom", "M, with 100% and 0% on the layers from the bottom"]}}, "bridge": {"sites": "midway between the hollows", "energy_over_the_first_hollow_meV_per_cell": {"r²SCAN+rVV10": 14.68, "LDA": 16.58, "HSE06-D3(BJ)": 19.72}, "spacing_A": {"r²SCAN+rVV10": 3.195, "LDA": 3.044}, "potential's_step_mV": {"r²SCAN+rVV10": 67.6, "LDA": 102.8, "HSE06-D3(BJ)": 52.2}, "upward_force_left_on_the_upper_layer_eV_per_A_per_cell": {"HSE06-D3(BJ)": -0.051}}, "eclipsed": {"sites": "AbC CaB", "energy_over_the_first_hollow_meV_per_cell": {"r²SCAN+rVV10": 58.73, "rev-vdW-DF2": 58.18, "optB86b-vdW": 60.6, "LDA": 49.49, "HSE06-D3(BJ)": 77.28}, "spacing_A": {"r²SCAN+rVV10": 3.636, "rev-vdW-DF2": 3.564, "optB86b-vdW": 3.557, "LDA": 3.497}, "potential's_step_mV": {"r²SCAN+rVV10": 80.7, "rev-vdW-DF2": 102.4, "optB86b-vdW": 104.4, "LDA": 133.5, "HSE06-D3(BJ)": 65.0}, "upward_force_left_on_the_upper_layer_eV_per_A_per_cell": {"HSE06-D3(BJ)": -0.051}}}, "sliding_between_the_hollows": {"change_in_the_step_from_the_first_to_the_second_mV": {"r²SCAN+rVV10": -29.5, "rev-vdW-DF2": -29.5, "optB86b-vdW": -29.6, "LDA": -55.0, "HSE06-D3(BJ)": -23.0}, "half_the_change_in_polarisation_pC_per_m": {"r²SCAN+rVV10": 0.131, "rev-vdW-DF2": 0.131, "optB86b-vdW": 0.131, "LDA": 0.243, "HSE06-D3(BJ)": 0.102}, "methods_agree_on_that_change's_sign": "yes", "methods_agree_on_the_lower_hollow": "yes", "barrier_from_the_lower_hollow_meV_per_cell": {"r²SCAN+rVV10": 14.88, "LDA": 17.38}, "barrier_from_the_lower_hollow_meV_per_A2": {"r²SCAN+rVV10": 1.334, "LDA": 1.616}, "barrier_from_the_higher_hollow_meV_per_cell": {"r²SCAN+rVV10": 7.77, "LDA": 4.75}, "largest_shear_stress_out_of_the_lower_hollow_MPa": {"r²SCAN+rVV10": 299.0, "rev-vdW-DF2": 315.0, "optB86b-vdW": 318.0, "LDA": 348.0}}, "r²SCAN+rVV10_along_the_long_diagonal": {"shift_from_the_eclipsed_stacking_A": [0.0, 1.036, 2.072, 2.59, 3.108, 3.626, 4.144, 5.18], "energy_meV_per_cell": [58.73, 37.11, 0.0, 7.64, 14.68, 12.12, 7.11, 38.1], "spacing_A": [3.636, 3.403, 3.064, 3.131, 3.195, 3.183, 3.132, 3.413], "potential's_step_mV": [80.7, 85.5, 75.2, 75.2, 67.6, 57.7, 45.7, 76.8]}, "r²SCAN+rVV10_structure_in_the_first_hollow": {"cell_A": [[3.1082, -1.7945, 0.0], [3.1082, 1.7945, 0.0], [0.0, 0.0, 23.0]], "fractional_positions": {"S": "0.0000 0.0000 0.3117; 0.6667 0.6667 0.4382", "Hf": "0.3333 0.3333 0.3749", "Cl": "0.0000 0.0000 0.5714; 0.6667 0.6667 0.6883", "Zn": "0.3333 0.3333 0.6298"}}, "run_times": ["r²SCAN+rVV10 relaxation in VASP, 13 runs (3 to 6 atoms): 53 to 1,616 s each on 8 vCPUs (AMD EPYC).", "r²SCAN+rVV10 relaxation in VASP, 7 runs (3 to 6 atoms): 103 to 1,112 s each on 16 vCPUs (AMD EPYC, Intel Xeon).", "r²SCAN+rVV10 single point and bands in VASP, 2 runs (6 atoms): 243 to 354 s each on 16 vCPUs (AMD EPYC, Intel Xeon).", "r²SCAN+rVV10 single points in VASP, 2 runs (6 atoms): 834 to 1,354 s each on 8 vCPUs (AMD EPYC).", "rev-vdW-DF2 relaxation in VASP, 18 runs (3 to 6 atoms): 55 to 923 s each on 8 vCPUs (AMD EPYC).", "rev-vdW-DF2 single point and bands in VASP, 2 runs (6 atoms): 187 to 235 s each on 16 vCPUs (AMD EPYC).", "rev-vdW-DF2 single point and bands with spin–orbit coupling in VASP, 2 runs (6 atoms): 635 to 897 s each on 32 vCPUs (AMD EPYC, Intel Xeon).", "rev-vdW-DF2 single points in VASP, 2 runs (6 atoms): 477 to 531 s each on 8 vCPUs (AMD EPYC).", "optB86b-vdW relaxation in VASP, 18 runs (3 to 6 atoms): 39 to 944 s each on 8 vCPUs (AMD EPYC, Intel Xeon).", "optB86b-vdW single point and bands in VASP, 2 runs (6 atoms): 170 to 201 s each on 16 vCPUs (AMD EPYC).", "optB86b-vdW single points in VASP, 2 runs (6 atoms): 506 to 592 s each on 8 vCPUs (AMD EPYC, Intel Xeon).", "LDA relaxation in VASP, 18 runs (3 to 6 atoms): 20 to 964 s each on 8 vCPUs (AMD EPYC, Intel Xeon).", "LDA single point and bands in VASP, 2 runs (6 atoms): 70 to 97 s each on 16 vCPUs (Intel Xeon).", "LDA single points in VASP, 2 runs (6 atoms): 337 to 470 s each on 8 vCPUs (AMD EPYC).", "HSE06-D3(BJ) single point in VASP, 4 runs (6 atoms): 814 to 2,507 s each on 32 vCPUs (AMD EPYC, Intel Xeon).", "r²SCAN+rVV10 single points with spin in VASP, 2 runs (6 atoms): 512 to 801 s each on 8 vCPUs (AMD EPYC, Intel Xeon).", "r²SCAN+rVV10 single points of the layers, together and alone, in VASP, 2 runs (6 atoms): 407 to 472 s each on 8 vCPUs (AMD EPYC).", "r²SCAN+rVV10 relaxation in VASP (6 atoms): 478 s on 32 vCPUs (AMD EPYC)."]}